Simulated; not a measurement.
{"formula": "Mn2TiSb", "space_group": "Fm-3m", "property": "plasma frequency and Fermi velocity", "method": {"name": "r²SCAN", "program": "The DFT code and BoltzTraP2 26.3.1", "known_error": "In our tests on 28 metals, its plasma frequencies missed the measured ones by 13% in the median and were mostly too high, most of all in the magnets Fe and FeSn, at 1.7 and 2.6 times the measured."}, "notes": ["BoltzTraP2 interpolated the bands from 286 irreducible k-points. The sums over the Fermi surface are at 300 K, without spin–orbit coupling. The plasma frequency is Drude's, unscreened. All electrons are taken to have one mean free path λ, which isn't calculated. Correlations that make electrons heavier are left out.", "These are the figures of the magnetic order that is given, and can change much with that order.", "The remaining notes are on the crystal's structure and ground state.", "r²SCAN can give a metal moments that are too large, or that the real one lacks, and can choose the wrong order.", "r²SCAN's large moments on Mn made several metals' volumes over 5% too large in our tests."], "values": {"plasma_frequency_eV": 2.89, "rms_fermi_velocity_1e5_m_per_s": 4.07, "resistivity_times_mean_free_path_1e-16_ohm_m2": 26.1, "spin_polarisation_of_current_percent": 31}, "structure": {"cell": {"a": 6.359}, "sites": [["Mn", "8c", 0.25, 0.25, 0.25], ["Ti", "4a", 0, 0, 0], ["Sb", "4b", 0.5, 0.5, 0.5]], "relaxed_in": "r²SCAN", "starting_structure": "a calculated one from the Alexandria database"}, "ground_state": {"method": "r²SCAN", "program": "dft", "energy_above_hull_meV_per_atom": 77, "magnetic_order": "ferrimagnetic"}, "notes_on_the_results": {"notes": ["The mean plasma frequency is 2.33 eV for the majority spin and 1.70 eV for the minority spin, which add in squares. In these sums the two spins have 0.12 and 0.19 states per eV and atom, with root-mean-square velocities of 5.19 and 3.10 × 10⁵ m/s. With one relaxation time, the current's spin polarisation is 31%, in favour of the majority spin."]}, "run_times": {"this_property": ["r²SCAN single point with band energies, 3 runs (4 atoms, 15×15×15 k-mesh, spin-polarised): from 22 s (bands at 56 k-points) to 25 s (bands at 120 k-points) on 4 vCPUs (Intel Xeon), summing to 70 s.", "r²SCAN single point with band energies, 2 runs (4 atoms, 15×15×15 k-mesh, bands at 320 k-points, spin-polarised): 11 s each on 16 vCPUs (Intel Xeon).", "BoltzTraP2, band interpolation and Boltzmann transport, 3 runs (4 atoms, 8 bands): from 9 s (56 irreducible k-points) to 10 s (120 irreducible k-points) on 4 vCPUs (Intel Xeon), summing to 28 s.", "Together these used 12 vCPU-minutes."]}}